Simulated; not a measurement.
{"formula": "AuAsSe", "space_group": "Pca2_1", "property": "Seebeck coefficient against doping and temperature", "of": {"carriers": "holes"}, "method": {"name": "Boltzmann equation at a constant relaxation time, on r²SCAN's bands with spin–orbit coupling and without rVV10", "program": "The DFT code and BoltzTraP2 26.3.1", "known_error": "In our tests on 18 doped crystals with gaps under 1 eV in r²SCAN, it missed 76 measured coefficients by 24 μV/K in the median, and nine in ten by under 100. Our checks add no k-points between the lines that a note describes, so a value can occasionally be off by several times what they show, above all where many bands cross near an edge, as in a supercell."}, "notes": ["The undoped values hang on the gap, and the coefficient above all on the assumption that electrons and holes have the same relaxation time. At 300 K they hold only for a perfect crystal, since a real one's defects can outnumber so few carriers.", "Each mass is that of one parabolic band with as many holes and the same conductivity or Seebeck coefficient. Those are of the holes alone, and count the undoped crystal's own among them.", "The values without an axis are for grains of all orientations side by side.", "While one sign of carrier conducts, the coefficient depends on how the relaxation time changes with energy, and not on its length. The second set of values has scattering in proportion to the density of states, which in doped crystals missed measurements by more, nearly always falling short, and sometimes had the wrong sign.", "The highest power factor is sought among the dopings of 10¹⁷ to 10²¹ per cm³ that give the coefficient the carriers' own sign, and leave the Fermi level within 0.5 eV of the gap.", "Doping only moves the Fermi level in the static crystal's bands, which is crude at 10²¹ per cm³. Phonon drag and polarons are left out, and whether the crystal can be so doped or so heated isn't calculated.", "The remaining notes are on the crystal's structure and ground state.", "The crystal lies 16 meV per atom above another structure of this formula, one from our own calculations in space group Pbca."], "caution": "Some of these results are doubtful; see the notes after them.", "structure": {"cell": {"a": 8.079, "b": 5.978, "c": 5.791}, "sites": [["Au", "4a", 0.0025, 0.2413, 0], ["As", "4a", 0.1003, 0.1348, 0.3932], ["Se", "4a", 0.0964, 0.6386, 0.1003]], "relaxed_in": "r²SCAN+rVV10", "starting_structure": "a calculated one from the Open Quantum Materials Database"}, "values": {"net_doping_per_cm3": [1e+18, 1e+19, 1e+20, 1e+21], "seebeck_coefficient_microvolt_per_K": {"300 K": [547, 351, 169, 39], "600 K": [196, 424, 245, 77], "900 K": [-9, 181, 282, 111]}, "seebeck_coefficient_with_scattering_by_density_of_states_microvolt_per_K": {"300 K": [482, 288, 121, 22], "600 K": [-181, 334, 198, 43], "900 K": [-204, -89, 216, 66]}, "seebeck_coefficient_by_axis_microvolt_per_K": {"a": {"300 K": [554, 357, 175, 44], "600 K": [363, 439, 253, 86], "900 K": [180, 317, 295, 118]}, "b": {"300 K": [543, 348, 169, 30], "600 K": [139, 415, 237, 57], "900 K": [-120, 82, 265, 92]}, "c": {"300 K": [540, 343, 159, 37], "600 K": [30, 403, 234, 72], "900 K": [-120, 64, 269, 110]}}, "conductivity_over_relaxation_time_1e18_per_ohm_m_s": {"300 K": [0.056, 0.55, 5.3, 42], "600 K": [0.12, 0.5, 4.8, 39], "900 K": [0.82, 0.89, 4.4, 36]}, "conductivity_over_relaxation_time_by_axis_1e18_per_ohm_m_s": {"a": {"300 K": [0.081, 0.81, 7.9, 70], "600 K": [0.15, 0.77, 7.5, 67], "900 K": [0.92, 1.2, 7.0, 62]}, "b": {"300 K": [0.037, 0.36, 3.5, 26], "600 K": [0.079, 0.32, 3.1, 23], "900 K": [0.63, 0.62, 2.7, 20]}, "c": {"300 K": [0.05, 0.49, 4.6, 31], "600 K": [0.12, 0.42, 3.9, 29], "900 K": [0.92, 0.86, 3.4, 27]}}, "undoped_seebeck_coefficient_microvolt_per_K": {"300 K": -134, "600 K": -58, "900 K": -32}, "undoped_seebeck_coefficient_with_scattering_by_density_of_states_microvolt_per_K": {"300 K": -594, "600 K": -320, "900 K": -213}, "undoped_seebeck_coefficient_by_axis_microvolt_per_K": {"a": {"300 K": 145, "600 K": 149, "900 K": 158}, "b": {"300 K": -111, "600 K": -122, "900 K": -142}, "c": {"300 K": -374, "600 K": -204, "900 K": -138}}, "undoped_conductivity_over_relaxation_time_1e18_per_ohm_m_s": {"300 K": 0.00053, "600 K": 0.11, "900 K": 0.83}, "undoped_conductivity_over_relaxation_time_by_axis_1e18_per_ohm_m_s": {"a": {"300 K": 0.00057, "600 K": 0.12, "900 K": 0.9}, "b": {"300 K": 0.00034, "600 K": 0.079, "900 K": 0.64}, "c": {"300 K": 0.00069, "600 K": 0.14, "900 K": 0.95}}, "undoped_carriers_of_each_sign_per_cm3": {"300 K": 3800000000000000.0, "600 K": 9.1e+17, "900 K": 7.7e+18}, "fermi_level_below_the_valence_band_top_eV": {"300 K": [-0.09, -0.03, 0.04, 0.22], "600 K": [-0.23, -0.13, 0.0, 0.21], "900 K": [-0.27, -0.23, -0.07, 0.18]}, "conductivity_mass_in_electron_masses": {"300 K": [0.51, 0.51, 0.53, 0.67], "600 K": [0.57, 0.57, 0.58, 0.71], "900 K": [0.64, 0.64, 0.65, 0.78]}, "seebeck_mass_in_electron_masses": {"300 K": [1.5, 1.5, 1.6, 1.3], "600 K": [1.5, 1.5, 1.5, 1.3], "900 K": [null, 1.5, 1.5, 1.4]}, "highest_power_factor_over_relaxation_time_1e10_W_per_m_K2_s": {"300 K": 16, "600 K": 35, "900 K": 51}, "doping_at_that_power_factor_per_cm3": {"300 K": 2e+20, "600 K": 3e+20, "900 K": 5e+20}, "seebeck_coefficient_at_that_power_factor_microvolt_per_K": {"300 K": 138, "600 K": 160, "900 K": 166}, "gap_of_these_bands_eV": 0.44}, "ground_state": {"method": "r²SCAN+rVV10", "program": "dft", "energy_above_hull_meV_per_atom": 16, "magnetic_order": "none"}, "notes_on_the_results": {"notes": ["The undoped crystal's own electrons and holes change the coefficient by 10 μV/K or more up to 10¹⁹ per cm³ at 600 K and up to 10¹⁹ at 900 K, and the second set's often at heavier doping and lower temperature too. Those values, of which some even have their sign reversed, hang on the gap, and on giving electrons and holes the same relaxation time. r²SCAN usually makes a gap too narrow. HSE06 gives these bands a gap of 0.71 eV.", "The bands have a gap of 0.44 eV, against a gap of 0.46 eV without spin–orbit coupling.", "Within 0.3 eV of their top, the valence bands have maxima at a point near k = (0, 0.32, 0) (2 valleys, in one spin–orbit branch), at a point near k = (0, 0.07, 0.31) (2 valleys, in one spin–orbit branch, 0.01 eV lower), at a point near k = (0, 0, 0.31) (2 valleys, in one spin–orbit branch, 0.01 eV lower) and at a point near k = (0, 0.32, 0) (2 valleys, in one spin–orbit branch, 0.04 eV lower). Here k is in the reciprocal axes of the conventional cell. Valleys with a barrier of under 15 meV between them count as one. Where the coupling parts the spins, a valley that is named for a point may lie beside it. Where two bands cross, the interpolation can make the crossing look like a valley.", "The sums count the calculated bands' states within 1.2 eV of the band edges, with BoltzTraP2's limit on the Fermi function's argument (fd._FD_XMAX) set to 60. For the second set, our script finds the mean squared velocity at each energy in bins of 0.005 meV, on up to eight randomly shifted k-meshes.", "BoltzTraP2 interpolated the bands from 1,177 k-points that symmetry leaves distinct, and misses further points near the edges by about 2 meV. The crystal's lattice planes lie up to 8.1 Å apart, so each k-point near a band edge was put on a line of 12 across the zone, at right angles to those planes. As a check, the sums were repeated with lines of half as many, and with a Fourier series that is smoother from one line to the next, each time with other random shifts. That changes the given tables of Seebeck coefficients and conductivities by 3% or less, with a coefficient's size taken as at least 86 μV/K and at most 500. A Seebeck mass is also null where the coefficient is under 10 μV/K in size.", "The remaining notes are on the crystal's structure and ground state.", "In r²SCAN+rVV10, a gap as narrow as this crystal's is often half the real one, or less."]}, "run_times": {"this_property": ["r²SCAN single point, 2 runs (12 atoms): 16 s (36 k-points) and 50 s (150 k-points) on 4 vCPUs (AMD EPYC).", "r²SCAN single point with band energies (12 atoms, 90 k-points, bands at 116 k-points): 23 s on 16 vCPUs (AMD EPYC).", "r²SCAN single point with band energies, 2 runs (12 atoms, 90 k-points): 26 s (bands at 10 k-points) and 34 s (bands at 31 k-points) on 4 vCPUs (AMD EPYC).", "r²SCAN+SOC single point with band energies, 4 runs (12 atoms, 72 k-points): from 42 s (bands at 36 k-points) to 2.6 min (bands at 129 k-points) on 16 vCPUs, summing to 7.1 min.", "r²SCAN+SOC single point with band energies, 4 runs (12 atoms, 72 k-points): from 3.0 min (bands at 187 k-points) to 13 min (bands at 188 k-points) on 16 vCPUs (Intel Xeon), summing to 27 min.", "BoltzTraP2, band interpolation and Boltzmann transport, 3 runs (12 atoms, 16 bands): from 16 s (1,177 irreducible k-points) to 28 s (1,032 irreducible k-points) on 4 vCPUs, summing to 65 s.", "BoltzTraP2, band interpolation and search for valleys (12 atoms, 16 bands, 433 irreducible k-points): 4 s on 4 vCPUs (AMD EPYC).", "Together these used 9.4 vCPU-hours."]}}